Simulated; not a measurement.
{"formula": "CaGaAl", "space_group": "Pnma", "property": "electric field gradients and quadrupole couplings", "method": {"name": "r²SCAN", "program": "dft", "known_error": "In our tests on 74 crystals, 83 quadrupole couplings of various elements lay typically 10% from the measured ones, and within 25% four times in five, though small ones can be far off."}, "notes": ["The gradients are for atoms at rest. Vzz is the tensor's principal value of largest size. A coupling is the size of eQVzz/h, for the isotope's tabulated quadrupole moment Q (Stone, IAEA, INDC(NDS)-0833, 2021)."], "caution": "Some of these results are doubtful; see the notes after them.", "values": {"sites": {"Ca": {"Vzz_1e21_V_per_m2": 0.87, "asymmetry": 0.18, "isotope": "43Ca", "quadrupole_coupling_size_MHz": 0.854, "highest_NQR_line_MHz": 0.182}, "Ga": {"Vzz_1e21_V_per_m2": 1.66, "asymmetry": 0.2, "isotope": "69Ga", "quadrupole_coupling_size_MHz": 6.88, "highest_NQR_line_MHz": 3.46}, "Al": {"Vzz_1e21_V_per_m2": 1.02, "asymmetry": 0.38, "Vzz_axis": "at 84° to its shortest bond (to Ga)", "isotope": "27Al", "quadrupole_coupling_size_MHz": 3.61, "highest_NQR_line_MHz": 1.05}}}, "structure": {"cell": {"a": 7.392, "b": 4.494, "c": 7.751}, "sites": [["Ca", "4c", 0.0056, 0.25, 0.1991], ["Ga", "4c", 0.2995, 0.25, 0.9056], ["Al", "4c", 0.1738, 0.25, 0.5829]], "relaxed_in": "r²SCAN", "starting_structure": "a calculated one from the Alexandria database"}, "ground_state": {"method": "r²SCAN", "program": "dft", "energy_above_hull_meV_per_atom": 0, "magnetic_order": "none"}, "notes_on_the_results": {"notes": ["By Löwdin's projections, Al's p orbital along the axis of Vzz holds 0.67 electrons, and the two across it 0.74 each on average. These counts move charge from anions to cations, so they compare only between sites with like neighbours, and to about 0.03 electron. In our tests an imbalance of under 0.2 electron followed the gradient poorly.", "At Ca and Ga, a coarser mesh of k-points may change the gradient by up to a quarter, or by 0.04 × 10²¹ V/m² where it is small."]}, "run_times": {"this_property": ["r²SCAN single point with electric field gradients, 2 runs (12 atoms): 6 s (350 k-points) and 13 s (672 k-points) on 16 vCPUs (AMD EPYC).", "r²SCAN single point (12 atoms, 350 k-points): 9 s on 16 vCPUs (AMD EPYC).", "Together these used 7.5 vCPU-minutes."]}}